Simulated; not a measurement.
{"formula": "Ba3NiTa2O9", "space_group": "P-3m1", "property": "the electronic and static permittivities, Born charges and optical vibrations at Γ", "method": {"name": "the dielectric response, starting from the crystal as relaxed in HSE06", "program": "our DFT code", "run_in": "HSE06", "as_run": ["Our DFT code calculated the response to a field and the vibrations at Γ by perturbation theory in HSE06, for the relaxed crystal, in its magnetic order and averaged over that order's domains. The force constants come from a coarser k-mesh than usual, on which soft polar vibrations come out too soft."], "by_quantity": ["birefringence: HSE06, of the electrons alone, at long wavelengths; in size", "refractive index: HSE06, of the electrons alone, at long wavelengths"], "in_general": "Perturbation theory gives the electronic permittivity and, except in most magnets, the Born charges. Where it can't take the ground state's functional, another stands in. Harmonic vibrations give the ions' part. Against measurements, r²SCAN's electronic permittivity was typically 5% off (HSE06's 2%), at worst 31% high or 66% low, and the top frequency 3%. Across 120 crystals, r²SCAN's static permittivity was typically 4% off below 20, and 21% above. Our DFT code gives the electrons' response and force constants. A repeat uses VASP. Our own scripts take slopes where runs give only forces or Berry phases, impose symmetry and sum rules, find the modes, and apply Gonze and Lee's formulas."}, "caution": "Some of these results are doubtful; see the notes after them.", "structure": {"cell": {"a": 5.754, "c": 7.081}, "sites": [["Ba", "1a", 0, 0, 0], ["Ba", "2d", "1/3", "2/3", 0.3387], ["Ni", "1b", 0, 0, 0.5], ["Ta", "2d", "1/3", "2/3", 0.8234], ["O", "3e", 0.5, 0, 0], ["O", "6i", 0.1718, 0.8282, 0.6755]], "relaxed_in": "HSE06", "starting_structure": "a measured one from the Crystallography Open Database"}, "values": {"electronic_permittivity": 4.32, "static_permittivity": 26.8, "refractive_index": 2.079, "birefringence": 0.014, "lowest_optical_vibration_at_Γ_in_cm⁻¹": 96, "highest_vibration_at_Γ_without_the_longitudinal_shift_in_cm⁻¹": 828, "highest_vibration_at_Γ_with_the_longitudinal_shift_in_cm⁻¹": 829}, "notes_on_the_results": {"notes": ["Our DFT code calculated the response to a field and the vibrations at Γ by perturbation theory in HSE06, for the relaxed crystal, in its magnetic order and averaged over that order's domains. The force constants come from a coarser k-mesh than usual, on which soft polar vibrations come out too soft.", "Electronic permittivity ε∞, with the ions held: 4.34 in the plane of a and b and 4.29 along c, with a mean of 4.32. Well below the gap and above the vibrations, the mean gives a refractive index of 2.079, and the birefringence is 0.014, with the lower index for a field along c.", "Born charges in e, as means over directions: Ba1 +2.77 (principal values +2.40, +2.96 and +2.96), Ba2 +2.80, Ni +2.58, Ta +6.60, O1 −2.93 (principal values −5.03, −1.91 and −1.85), O2 −2.56 (principal values −3.90, −1.90 and −1.88).", "Static permittivity, with the ions free and the cell held: 28.6 in the plane of a and b and 23.1 along c, with a mean of 26.8. Of the 22.4 that the ions add to the mean, 5.76 comes from the vibration at 230 cm⁻¹ (kinetic energy 55% O and 44% Ni), 4.80 from that at 222 cm⁻¹ (49% O, 29% Ta and 21% Ni) and 3.02 from that at 130 cm⁻¹ (63% Ba, 17% Ta and 12% O). The lowest vibration that adds 0.1 or more is at 96 cm⁻¹ (90% Ba), and adds 0.13. The polar vibrations' mean frequency, weighted by what each adds and taken over inverse squares, is 187 cm⁻¹.", "Optical vibrations at Γ, without the longitudinal shift, run from 96 to 828 cm⁻¹, and number 42. The lowest one's kinetic energy is 90% Ba, and the highest one's 100% O. With the field that a long polar wave brings, the highest frequency in any direction is 829 cm⁻¹."]}, "run_times": {"this_calculation": ["Our DFT code, HSE06 DFPT Γ-point phonons with their ground state (30 atoms, 12 k-points, spin-polarised): 3.6 h on 32 vCPUs (Intel Xeon).", "Our DFT code, HSE06 single point (30 atoms, 8 k-points, spin-polarised): 21 s on 16 vCPUs (AMD EPYC).", "Our DFT code, HSE06 DFPT permittivity and Born charges with their ground state, 2 runs (30 atoms, spin-polarised): 18 min (8 k-points) and 21 min (24 k-points) on 32 vCPUs (AMD EPYC).", "Together these used 137 vCPU-hours."]}}